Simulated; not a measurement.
{"formula": "Ga2O(PO4)", "space_group": "P-1", "property": "refractive index and optical absorption", "method": {"name": "r²SCAN by independent particles, moved to HSE06's gap, without excitons, local fields, phonons or spin–orbit coupling", "program": "dft", "known_error": "In our tests on 54 crystals with direct gaps over 1.2 eV, it missed the refractive index measured below the gap by 3% on average, while Abbe numbers were about a quarter too high, and absorption near the edge was often only half the measured."}, "notes": ["Coordinates of k are in the reciprocal axes of the conventional cell.", "The remaining notes are on the crystal's structure and ground state.", "The gap in r²SCAN is typically 20 to 30% too narrow, by our tests."], "values": {"refractive_index_at_long_wavelengths": 1.85, "electronic_permittivity": 3.42, "refractive_index_at_589_nm": 1.88, "refractive_index_at_589_nm_by_polarisation": {"at 18° from c": 1.86, "at 41° from a": 1.88, "at 23° from b": 1.89}, "birefringence_at_long_wavelengths": 0.029, "birefringence_at_589_nm": 0.038, "abbe_number": 43, "onset_of_direct_absorption_at_1_per_μm_eV": 5.38, "onset_above_band_gap_eV": 0.17, "onset_of_direct_absorption_at_10_per_μm_eV": 5.43, "direct_absorption_at_589_nm_per_μm": 0, "efficiency_of_an_ideal_solar_cell_0.5_μm_thick_by_direct_absorption_percent": 0.0}, "structure": {"cell": {"a": 4.699, "b": 6.376, "c": 6.627, "alpha": 110.16, "beta": 105.3, "gamma": 101.5}, "sites": [["Ga", "2i", 0.0584, 0.3175, 0.4823], ["Ga", "2i", 0.3523, 0.8696, 0.2526], ["P", "2i", 0.3384, 0.317, 0.1115], ["O", "2i", 0.0765, 0.3031, 0.9129], ["O", "2i", 0.217, 0.1749, 0.2402], ["O", "2i", 0.2519, 0.9234, 0.5308], ["O", "2i", 0.4173, 0.7772, 0.9646], ["O", "2i", 0.4968, 0.582, 0.2894]], "relaxed_in": "r²SCAN", "starting_structure": "a guess, made by putting other elements into another crystal's structure, and relaxing or resizing it with learned potentials"}, "ground_state": {"method": "r²SCAN", "program": "dft", "energy_above_hull_meV_per_atom": 62, "magnetic_order": "none"}, "notes_on_the_results": {"notes": ["Every transition is moved up by 0.92 eV, which makes the least direct gap 5.38 eV, as in HSE06. The band gap in HSE06 is 5.21 eV, and without phonons nothing is absorbed between the two.", "The transition across r²SCAN's least direct gap, at a point near k = (0.1, −0.42, 0.19), is allowed: its Kane energy 2|p|²/m is 2.31 eV, as a mean over polarisations.", "Some polarisation reaches 1 per μm at 5.38 eV, and at 5.75 eV all of them do, a spread of 0.37 eV. The first polarisation lies at 16° from b and the last at 35° from c, 90° apart.", "Up to 12 eV, the mean ε₂, smoothed by 0.1 eV, has peaks of 2.3 at 6.2 eV and 3.0 at 8.5 eV.", "The onsets share the error of HSE06's gap. In our tests on crystals other than halides to which it gave 4 to 6 eV, HSE06 missed 14 measured band gaps by 0.4 eV on average, nearly always too narrow, and 28 edges of absorption by as much, either way."]}, "run_times": {"this_property": ["HSE06 single point with band energies (16 atoms, 36 k-points, bands at 9 k-points): 10 s on 16 vCPUs (AMD EPYC).", "r²SCAN single point with independent-particle optics (16 atoms, 96 k-points, 24-point k-mesh for the optics, 102 bands, k·p interpolation between the k-points): 39 s on 4 vCPUs (AMD EPYC).", "r²SCAN single point with independent-particle optics (16 atoms, 96 k-points, 1 k-point for the optics, 26 empty bands): 24 s on 4 vCPUs (AMD EPYC).", "Together these used 6.9 vCPU-minutes."]}}